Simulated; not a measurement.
{"formula": "CeWO4Cl", "space_group": "P2_1/c", "property": "relaxed structure and ground state", "method": {"name": "LDA", "program": "dft", "in_general": "The crystal is relaxed with density functional theory in a plane-wave PAW code, using LDA, the local density approximation, with spin. DFT starts from a learned potential's guess (PET-MAD or PET-OMat) where that lies near the starting structure, and from the starting structure too where the guess goes far. A few collinear magnetic orders are tried wherever a moment survives, and the relaxation keeps the starting symmetry unless such an order lowers it. All this is at 0 K, for perfectly ordered crystals, without zero-point energy, spin–orbit coupling, a Hubbard U or long-range dispersion forces.", "caveats": ["The ground state's runs didn't search the filling of the open d or f shell, so a state of lower energy, perhaps with a gap, may have been missed.", "Its PAW files were made for PBE, and in tests two programs' LDA formation energies typically differed by 0.01 eV per atom, and by 0.02 in oxides."]}, "notes": ["Ce's 4f electrons are in the valence. Functionals often place such levels poorly, and we haven't tested LDA on them."], "values": {"volume_Å3_per_atom": 14.67, "density_g_per_cm3": 6.85, "formation_energy_eV_per_atom": -2.828, "band_gap_eV": 0.0, "magnetic_order": "ferromagnetic", "net_spin_moment_μB_per_formula_unit": 0.78, "largest_atomic_spin_moment_μB": 0.64}, "structure": {"cell": {"a": 19.201, "b": 5.82, "c": 7.496, "beta": 101.22}, "sites": [["Ce", "4e", 0.1052, 0.1884, 0.1761], ["Ce", "4e", 0.3948, 0.6887, 0.5712], ["W", "4e", 0.1766, 0.7492, 0.9623], ["W", "4e", 0.3235, 0.2492, 0.2862], ["O", "4e", 0.1299, 0.0241, 0.4759], ["O", "4e", 0.1319, 0.0244, 0.9022], ["O", "4e", 0.1691, 0.6818, 0.7082], ["O", "4e", 0.2303, 0.249, 0.2395], ["O", "4e", 0.2698, 0.7464, 0.0085], ["O", "4e", 0.3308, 0.1812, 0.0397], ["O", "4e", 0.3681, 0.5243, 0.2708], ["O", "4e", 0.3703, 0.5237, 0.8464], ["Cl", "4e", 0.0112, 0.7333, 0.6328], ["Cl", "4e", 0.4888, 0.2332, 0.1217]], "relaxed_in": "LDA", "starting_structure": "a measured one from the Crystallography Open Database", "before_relaxation": {"space_group": "Pc", "cell": {"a": 19.606, "b": 5.895, "c": 7.801, "beta": 101.47}, "sites": [["Ce", "2a", 0, 0.0523, 0], ["Ce", "2a", 0.2076, 0.447, 0.8499], ["Ce", "2a", 0.5, 0.0542, 0.7458], ["Ce", "2a", 0.7077, 0.4475, 0.1028], ["W", "2a", 0.2817, 0.0029, 0.1087], ["W", "2a", 0.4254, 0.4984, 0.9294], ["W", "2a", 0.7819, 0.0014, 0.9141], ["W", "2a", 0.9262, 0.497, 0.7389], ["O", "2a", 0.2398, 0.276, 0.586], ["O", "2a", 0.2408, 0.2702, 0.1498], ["O", "2a", 0.2746, 0.0764, 0.8788], ["O", "2a", 0.335, 0.494, 0.9282], ["O", "2a", 0.3714, 0.008, 0.673], ["O", "2a", 0.4269, 0.4361, 0.705], ["O", "2a", 0.47, 0.243, 0.0193], ["O", "2a", 0.4741, 0.2338, 0.4542], ["O", "2a", 0.7403, 0.2711, 0.8424], ["O", "2a", 0.7413, 0.2776, 0.3952], ["O", "2a", 0.7705, 0.0649, 0.1379], ["O", "2a", 0.834, 0.487, 0.669], ["O", "2a", 0.8715, 0.028, 0.4291], ["O", "2a", 0.9343, 0.4565, 0.9679], ["O", "2a", 0.9731, 0.239, 0.2623], ["O", "2a", 0.9741, 0.2463, 0.7056], ["Cl", "2a", 0.0917, 0.4903, 0.0445], ["Cl", "2a", 0.1145, 0.0108, 0.8077], ["Cl", "2a", 0.5919, 0.4882, 0.7957], ["Cl", "2a", 0.615, 0.0153, 0.0579]]}}, "measured": ["The calculation began from the structure of COD 7714752 (Jiao et al., Dalton Transactions, 2023, doi:10.1039/d3dt03640e)."], "notes_on_the_results": {"notes": ["Relaxed CeWO₄Cl: space group P2_1/c, 56 atoms in the primitive cell, 14.67 Å³ per atom, 6.85 g/cm³", "The crystal began in space group Pc with 56 atoms in the primitive cell, and ended within 0.03 Å of this higher symmetry.", "Neighbours: Ce1 and Ce2 have 6 O at 2.36 to 2.47 Å and 3 Cl at 2.90 to 3.03 Å [1 more Cl at 3.80 Å]. W1 and W2 have 5 O at 1.76 to 1.92 Å [WO₅ trigonal bipyramid]. O1, O2, O7 and O8 have 1 W at 1.83 to 1.84 Å and 2 Ce at 2.36 to 2.41 Å. O3 and O6 have 2 W at 1.92 Å (155° apart) and 1 Ce at 2.47 Å. O4 and O5 have 1 W at 1.76 Å and 1 Ce at 2.38 Å. Cl1 and Cl2 have 3 Ce at 2.90 to 3.03 Å. The shortest Ce–W distance is 3.44 Å, W–W 3.75 Å and Ce–Ce 3.82 Å.", "DFT ends in this structure both from the starting structure and from a learned potential's guess.", "Formation energy: −2.828 eV per atom, from fcc Ce (space group Fm-3m), bcc W (space group Im-3m), O₂ molecules and Cl₂ molecules.", "Magnetism: undecided, since the lowest states are too close to rank with confidence. One has opposed spins and no net moment, and the results here are for another, which is ferromagnetic, with a net moment of 0.78 μB per formula unit (μ₀M = 0.088 T). The moments within atomic spheres, whose radii are about 0.4 of each atom's shortest bond and so grow with it, are Ce2 0.64, Ce1 0.64 μB.", "This is the lowest state found from 18 collinear starts. On the structure relaxed from parallel spins, rougher runs with fewer k-points give the states these energies in meV per Ce, by the share of pairs that are opposed: parallel, 0; none of Ce2–Ce2 at 3.82 Å, all of Ce1–Ce1 at 3.82 Å, half at 4.89 Å and all of Ce1–Ce2 at 6.17 Å, +3.3; all of Ce2–Ce2 at 3.82 Å, none of Ce1–Ce1 at 3.82 Å, half at 4.89 Å and none of Ce1–Ce2 at 6.17 Å, +3.6. With each relaxed and with the full k-points, the best other state (none of Ce2–Ce2 at 3.82 Å, none of Ce1–Ce1 at 3.82 Å, all at 4.89 Å and none of Ce1–Ce2 at 6.17 Å) lies 2.4 meV per Ce higher. The list leaves out further states, from +4.1 up.", "Band gap (LDA): none, so it is a metal. Its Fermi level lies about 0.5 eV above a gap of about 1.9 eV, with 8 electrons between them for every 56 atoms. The density of states at the Fermi level, averaged over about 0.1 eV, is 1.45 per eV per atom. Its spin polarisation is 88%, in favour of the majority spin. It isn't a half-metal: the minority spin has a gap of 2.14 eV, but the Fermi level lies 0.25 eV above it."]}, "run_times": {"this_calculation": ["The learned potential PET-MAD, first guess at the structure, which DFT may not use (56 atoms): 25 s on 4 vCPUs (AMD EPYC).", "LDA single point, 22 runs: from 13 s (56 atoms, 24 k-points, light settings) to 15 min (56 atoms, 24 k-points, spin-polarised, light settings) on 16 vCPUs, summing to 97 min.", "LDA single point (56 atoms, 120 k-points, spin-polarised): 94 min on 32 vCPUs (AMD EPYC).", "LDA relaxation, with its SCF unconverged, 5 runs (spin-polarised): from 5.0 min (56 atoms, 18 k-points) to 2.3 h (112 atoms, 30 k-points) on 16 vCPUs, summing to 3.1 h.", "LDA relaxation, 3 runs (spin-polarised): from 2.7 h to 7.3 h (both of those: 56 atoms, 50 k-points, 9 steps) on 32 vCPUs, summing to 16 h.", "LDA relaxation, 3 runs (56 atoms): from 18 min (50 k-points, 9 steps) to 2.1 h (18 k-points, spin-polarised, 7 steps) on 16 vCPUs (Intel Xeon), summing to 3.9 h.", "LDA single point, with its SCF unconverged, 2 runs (112 atoms, 60 k-points, spin-polarised): 77 min to 9.4 h each on 32 vCPUs.", "LDA single point, with its SCF unconverged (56 atoms, 120 k-points, spin-polarised): 1.8 h on 16 vCPUs (Intel Xeon).", "LDA single point, out of memory (112 atoms, 60 k-points, spin-polarised): 1 s on 32 vCPUs (AMD EPYC).", "LDA single point with band energies, 2 runs (56 atoms, 120 k-points, spin-polarised): 20 min (bands at 5 k-points) and 31 min (bands at 116 k-points) on 16 vCPUs (Intel Xeon).", "Together these used 1088 vCPU-hours."]}}